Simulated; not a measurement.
{"formula": "Ta2NbIr", "space_group": "Fm-3m", "property": "orbital make-up of the electronic states", "method": {"name": "r²SCAN, with Löwdin's projections of the states", "program": "our DFT code", "known_error": "In our tests on 61 crystals, our DFT code and VASP agreed within 0.05 eV on a centre and 1 point on a share nine times in ten, but another choice of orbitals often changes a share by 10 to 60% of itself, and typically moves a centre by 0.1 eV, or by 0.3 for an early metal's d and 0.7 for a metal's p."}, "notes": ["Our DFT code projects the states on free atoms' orbitals, made orthogonal by Löwdin's method, and our own script averages over energy, so counts and shares are approximate.", "A shell's centre is the mean energy of the middle 80% of its filled states, over all its element's atoms, and its marks are the means around their 10% and 90% points. Its count includes its share of the bonds, so a formally empty shell has one too.", "Energies are from the Fermi level, and states are counted down to −12 eV, or −17 for Ta 5d and Nb 4d. A shell may have gaps between its marks, so its centre is a mean and needn't be a level. Weight in a distant band can pull a mark far out, and the centre too.", "Densities of states are of both spins, and are converged to about 5%, except beside narrow peaks and in dips. Those at the Fermi level are averaged over about 0.1 eV, so beside a steep edge they take in its tail.", "The rest of the states lies in shells that aren't named, such as most elements' outer s, or in no orbital, as between the atoms. Most metals' empty p shells aren't projected on, so their neighbours' counts and shares take in part of that weight.", "These states are calculated without spin–orbit coupling, which would split Ir 5d and Ta 5d."], "caution": "The crystal's structure or ground state is in some doubt; see the notes after the results.", "values": {"filled_shells": {"Ta 5d": {"electrons_per_atom": 3.8, "centre_eV": -2.98, "lower_mark_eV": -5.4, "upper_mark_eV": -1.1}, "Nb 4d": {"electrons_per_atom": 4.6, "centre_eV": -2.24, "lower_mark_eV": -5.3, "upper_mark_eV": -0.7}, "Ir 5d": {"electrons_per_atom": 7.7, "centre_eV": -4.19, "lower_mark_eV": -5.3, "upper_mark_eV": -2.0}}, "states_at_the_fermi_level_per_eV_per_atom": 0.28, "mean_states_per_eV_per_atom_in_ranges_from_the_fermi_level": {"−1.5 to 0 eV": 0.72, "−0.3 to 0 eV": 0.17, "0 to 0.3 eV": 0.59, "0 to 1.5 eV": 0.96}, "shares_at_the_fermi_level_percent": {"Ta 5d": 37, "Nb 4d": 25, "Ir 5d": 14, "the rest": 24}, "states_at_the_fermi_level_per_eV_per_atom_of_its_element": {"Ta 5d": 0.2, "Nb 4d": 0.27, "Ir 5d": 0.16}}, "structure": {"cell": {"a": 6.436}, "sites": [["Ta", "8c", 0.25, 0.25, 0.25], ["Nb", "4a", 0, 0, 0], ["Ir", "4b", 0.5, 0.5, 0.5]], "relaxed_in": "r²SCAN", "starting_structure": "a calculated one from the Materials Project"}, "ground_state": {"method": "r²SCAN", "program": "our DFT code", "energy_above_hull_meV_per_atom": 80, "magnetic_order": "none"}, "notes_on_the_results": {"notes": ["Within 1.5 eV of the Fermi level the density of states, per eV and atom and averaged over about 0.1 eV, is highest (1.46) at +1.25 eV. Within 1.5 eV of the Fermi level it is lowest (0.16) at −0.15 eV.", "The remaining notes are on the crystal's structure and ground state.", "The crystal lies 80 meV per atom above another structure of this formula, one from OQMD in space group Ama2."]}, "run_times": {"this_property": ["Our DFT code, r²SCAN single point with density of states (4 atoms, 10×10×10 k-mesh, 18×18×18 k-mesh for the density of states): 17 s on 4 vCPUs (Intel Xeon)."]}}